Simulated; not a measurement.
{"formula": "Y2Pt4P3", "space_group": "I-4m2", "property": "optical response and colour of a metal", "method": {"name": "r²SCAN", "program": "dft", "known_error": "In our tests on 21 metals, its reflectance near 633 nm missed the measured one by 4 percentage points in the median, but by 19 to 28 in copper, TiN and AuAl₂, and in an earlier test by 38 in VN."}, "notes": ["The spectrum is that of independent particles, without local fields or spin–orbit coupling. The free electrons' damping isn't calculated, but taken as 0.1 eV. The transitions between bands are smeared by 0.1 eV, and their lifetimes, which would smooth peaks and dips, are left out.", "A reflectance is a flat surface's at normal incidence, and the colour is that of its mirror reflection in daylight. They and ε are means over polarisations. The film is free-standing and has that mean ε, and the sunlight is AM1.5G. The sphere is far smaller than the wavelength, and a value for a range is a mean over photon energy.", "The lowest plasmon is taken as the first energy at which ε₁ rises through zero with an ε₂ under 2, or under 5 if that zero is sharp. The strongest peak of energy loss can lie far higher. Over 8 eV ε₁ often grazes zero, so the plasmon can be many eV wide, and another zero could have counted. Its energy hasn't been tested against measurement."], "structure": {"cell": {"a": 4.107, "c": 18.884}, "sites": [["Y", "4e", 0, 0, 0.1279], ["Pt", "4e", 0, 0, 0.3042], ["Pt", "4f", 0, 0.5, 0.4976], ["P", "2c", 0, 0.5, 0.25], ["P", "4e", 0, 0, 0.4254]], "relaxed_in": "r²SCAN", "starting_structure": "a guess, made by putting other elements into another crystal's structure, and relaxing or resizing it with learned potentials"}, "values": {"unscreened_plasma_energy_of_free_electrons_eV": 2.92, "least_unscreened_plasma_energy_over_polarisations_eV": 1.15, "polarisation_of_plasmon_and_onset": "across c", "lowest_plasmon_eV": 18.57, "interband_onset_eV": null, "reflectance_percent": {"450 nm": 42, "550 nm": 41, "633 nm": 46, "650 nm": 47}, "permittivity_at_633_nm": {"ε1": 3.8, "ε2": 15}, "interband_ε2": {"0.5 eV": 17, "0.75 eV": 15, "1 eV": 30, "1.25 eV": 27, "1.5 eV": 18, "2 eV": 14, "3 eV": 15, "5 eV": 9.5}, "colour_CIELAB": {"L*": 71, "a*": 2, "b*": -1, "C*": 2}, "sunlight_absorbed_by_an_opaque_piece_percent": 52, "daylight_through_a_10_nm_film_percent": 31, "width_of_hyperbolic_range_eV": 0.1, "absorption_of_a_small_sphere_in_water_um2_per_um3": {"400 to 700 nm": 14, "700 to 1350 nm": 5.4}, "mean_interband_ε2_from_800_to_2500_nm": 22}, "ground_state": {"method": "r²SCAN", "program": "dft", "energy_above_hull_meV_per_atom": 34, "magnetic_order": "none"}, "notes_on_the_results": {"notes": ["The free electrons' plasma energy is 2.92 eV (3.5 across c and 1.1 along c). The plasmon is given for light polarised across c, where the crystal conducts best. That polarisation's ε₁ first rises through zero at 0.67 eV, but with an ε₂ of 19 that is too damped to count as a plasmon. The lowest zero that is sharp, or has little loss, is the plasmon at 18.57 eV.", "Up to 8 eV, the mean ε₂ of the transitions between bands has a local peak of 31 at 1.1 eV. For light polarised across c, the ε₂ of the transitions between bands is already over 1 at 0.3 eV, the lowest energy that is looked at, so no onset is given. A clear window, in which it stays under 1 just above the plasmon, is looked for only where the plasmon lies under 5 eV.", "At 633 nm, depending on the polarisation, it reflects 45% across c and 47% along c, a contrast of 2 points.", "The absorption of a small sphere of it in water has no strong, clear peak between 0.5 and 5 eV, but rises to 47 μm² per μm³ by 5 eV. The sphere's plasmon needs ε₁ near −3.5 and a small ε₂.", "From 0.3 eV, the lowest energy that is looked at, to 0.40 eV the crystal is hyperbolic: ε₁ is negative for one polarisation and positive for another, and in both larger in size than ε₂. The loss matters least at 0.30 eV, where ε is −82 + 62i across c and 28 + 13i along c. Its upper end is set by the negative ε₁, and just beyond it ε is −38 + 39i across c."]}, "run_times": {"this_property": ["r²SCAN single point with independent-particle optics (9 atoms, 512 k-points, 135 bands, k·p interpolation between the k-points): 2.0 min on 4 vCPUs (AMD EPYC)."]}}